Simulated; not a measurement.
{"formula": "C7H12N12O4S", "space_group": "P-1", "property": "effective masses", "method": {"name": "r²SCAN+rVV10 without spin–orbit coupling or phonons, as the bare bands' conductivity masses, averaged over each edge's carriers at 300 K", "program": "The DFT code and BoltzTraP2 26.3.1"}, "notes": ["A carrier's mass is the harmonic mean over directions.", "The distance to the next band is the least at one k-point, among the states within 0.1 eV of the edge.", "A density-of-states mass gives the effective density of states at 300 K, and can lie under the conductivity mass where a band isn't parabolic.", "Values are capped at 50 mₑ. A heavier mass is only rough, and the interpolation's noise can make it far too light.", "Coordinates of k are in the reciprocal axes of the conventional cell.", "The remaining notes are on the crystal's structure and ground state.", "In a crystal of molecules, the gap in r²SCAN+rVV10 was typically 35 to 45% narrower than by G₀W₀ in our tests."], "structure": {"cell": {"a": 7.162, "b": 7.681, "c": 13.054, "alpha": 81.56, "beta": 86.93, "gamma": 78.13}, "sites": [["C", "2i", 0.0037, 0.2487, 0.0244], ["C", "2i", 0.0481, 0.7503, 0.0802], ["C", "2i", 0.0754, 0.8046, 0.8805], ["C", "2i", 0.179, 0.3047, 0.1466], ["C", "2i", 0.2053, 0.5321, 0.5502], ["C", "2i", 0.2366, 0.8877, 0.8551], ["C", "2i", 0.3294, 0.8233, 0.4487], ["H", "2i", 0.0117, 0.208, 0.2735], ["H", "2i", 0.0985, 0.4813, 0.6023], ["H", "2i", 0.2193, 0.4701, 0.4793], ["H", "2i", 0.2556, 0.365, 0.9887], ["H", "2i", 0.2519, 0.9151, 0.6889], ["H", "2i", 0.3019, 0.8614, 0.0713], ["H", "2i", 0.2988, 0.968, 0.4241], ["H", "2i", 0.3418, 0.5094, 0.5876], ["H", "2i", 0.3509, 0.4163, 0.835], ["H", "2i", 0.3565, 0.7551, 0.3803], ["H", "2i", 0.4478, 0.7827, 0.5021], ["H", "2i", 0.4926, 0.5112, 0.8804], ["O", "2i", 0.1106, 0.8535, 0.6145], ["O", "2i", 0.2262, 0.2888, 0.3457], ["O", "2i", 0.3901, 0.4446, 0.8992], ["O", "2i", 0.4717, 0.4155, 0.3119], ["N", "2i", 0.036, 0.2308, 0.1939], ["N", "2i", 0.0445, 0.711, 0.2455], ["N", "2i", 0.0491, 0.3106, 0.8371], ["N", "2i", 0.1607, 0.3148, 0.0437], ["N", "2i", 0.1918, 0.7813, 0.2168], ["N", "2i", 0.1968, 0.8066, 0.1135], ["N", "2i", 0.3003, 0.9384, 0.7592], ["N", "2i", 0.3219, 0.3678, 0.1809], ["N", "2i", 0.3379, 0.356, 0.2835], ["N", "2i", 0.3437, 0.9359, 0.922], ["N", "2i", 0.4468, 0.0184, 0.7663], ["N", "2i", 0.4714, 0.016, 0.8642], ["S", "2i", 0.1203, 0.7683, 0.5149]], "relaxed_in": "r²SCAN+rVV10", "starting_structure": "a measured one from the Crystallography Open Database"}, "values": {"electron_mass_mₑ": 10, "electron_masses_by_direction_mₑ": {"at 7° from b": 4.6, "at 7° from the normal to the bc plane": 12, "normal to the ab plane": "over 50"}, "electron_density_of_states_mass_mₑ": 7.0, "effective_density_of_conduction_states_at_300_K_per_cm3": 4.6e+20, "conduction_bottom_at": "zone-boundary point k = (0, 0.5, 0)", "distance_to_the_next_conduction_band_eV": 0.11, "hole_mass_mₑ": 10, "hole_masses_by_direction_mₑ": {"at 31° from [1−11]": 6.0, "at 9° from [1−1−1]": 10, "at 26° from [11−1]": 32}, "hole_density_of_states_mass_mₑ": 7.0, "effective_density_of_valence_states_at_300_K_per_cm3": 4.6e+20, "valence_top_at": "zone-boundary point k = (0.5, 0, 0)", "distance_to_the_next_valence_band_eV": 0.0}, "ground_state": {"method": "r²SCAN+rVV10", "program": "dft", "energy_above_hull_meV_per_atom": 336, "magnetic_order": "none"}, "notes_on_the_results": {"notes": ["Electrons, whose edge lies at the zone-boundary point k = (0, 0.5, 0): 4.64 mₑ at 7° from b, 12.1 at 7° from the normal to the bc plane and 8900 normal to the ab plane, with a harmonic mean of 10.0. Their density-of-states mass, with all bands and valleys, is 6.97 mₑ. At the edge's own wavevector, the next band lies 0.28 eV higher. Among the states within 0.1 eV of the edge, that vertical distance falls to about 0.11 eV."], "on_the_method": {"known_error": "We have no test on crystals of molecules or on bands as narrow as its electrons' and holes', whose masses depend strongly on the functional, and whose real carriers often hop as small polarons."}}, "run_times": {"this_property": ["r²SCAN+rVV10 single point with band energies, 5 runs (72 atoms, 18 k-points): from 25 s (bands at 45 k-points) to 2.6 min (bands at 320 k-points) on 16 vCPUs, summing to 5.7 min.", "BoltzTraP2, band interpolation and Boltzmann transport (72 atoms, 8 bands, 337 irreducible k-points): 6 s on 4 vCPUs (AMD EPYC).", "Together these used 92 vCPU-minutes."]}}